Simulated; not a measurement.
{"formula": "Y4ScMg5", "space_group": "P4/mmm", "property": "magnetic ground state among collinear orders", "method": {"name": "r²SCAN", "program": "dft", "known_error": "On metals with no moment on V to Ni or in an f shell in our tests, it told rightly whether a magnet has a net moment or is an antiferromagnet in 4 of 7, gave moments to 7 of 18 that have no magnetic order, and made weak magnets' moments several times too large. Its competing phases and elements may have used any of our builds. Put on one zero, their energies agreed within 0.13 meV per atom in nine of ten, but about one magnetic run in fifty ended in another state."}, "notes": ["The moments are spins alone, and a site's is that within a sphere whose radius is about 0.4 of its atom's shortest bond.", "A label such as Y2 counts that element's sites, in the structure's order."], "caution": "Some of these results are doubtful; see the notes after them.", "structure": {"cell": {"a": 3.759, "c": 19.01}, "sites": [["Y", "2g", 0, 0, 0.1927], ["Y", "2g", 0, 0, 0.3972], ["Sc", "1a", 0, 0, 0], ["Mg", "1d", 0.5, 0.5, 0.5], ["Mg", "2h", 0.5, 0.5, 0.089], ["Mg", "2h", 0.5, 0.5, 0.2951]], "relaxed_in": "r²SCAN", "starting_structure": "a calculated one from the Alexandria database"}, "values": {"magnetic_order": "antiferromagnetic", "kind_of_order_is_decided_in_this_method": false, "net_moment_μB_per_formula_unit": 0.0, "site_moments_μB": {"Y2": [0.08, -0.08], "Sc": [0.21, -0.21]}, "list_of_orders": [{"order": "parallel spins", "energy_meV_per_magnetic_atom": -6.2}, {"order": "parallel spins on Sc", "energy_meV_per_magnetic_atom": -6.1}, {"order": "parallel spins on Sc with the smaller Sc opposed (0.3 μB on only half of the Sc)", "energy_meV_per_magnetic_atom": -5.0}, {"order": "parallel spins (no moment on Sc)", "energy_meV_per_magnetic_atom": 0}, {"order": "the ground state's order (spins opposed in none of the Sc–Sc pairs at 3.76 Å and all at 19.01 Å)", "energy_meV_per_magnetic_atom": 0.6}]}, "ground_state": {"method": "r²SCAN", "program": "dft", "energy_above_hull_meV_per_atom": 6}, "notes_on_the_results": {"notes": ["By their coarse meshes of k-points, the list's energies can be several meV off.", "The magnetic order is undecided, since the lowest states are too close to rank with confidence. One of them has a net moment of 0.4 μB per formula unit, and the values are for another. Spins are parallel out to 18.80 Å, and opposed in all of the Sc–Sc pairs at 19.01 Å and in none at 19.17 Å. The spins form alternating (001) layers, 19.0 Å apart. DFT often gives a metal weak moments that the real one lacks, so this one's may not be real.", "This is the lowest state found from seven collinear starts. The list's distances and energies, per Sc, are from rougher runs with fewer k-points, on the structure relaxed from parallel spins. With the full k-points, and relaxed only where that promised a gain, this state lies 0.4 meV per Sc below parallel spins. Relaxing this order promised next to no gain, so its structure is the one to which the parallel start relaxed. The list leaves out the state without moments, which lies at +4.8."]}}